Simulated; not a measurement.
{"formula": "NaBaY(BO3)2", "space_group": "R-3", "property": "electric field gradients and quadrupole couplings", "method": {"name": "r²SCAN", "program": "dft", "known_error": "In our tests on 74 crystals, 83 quadrupole couplings of various elements lay typically 10% from the measured ones, and within 25% four times in five, though small ones can be far off."}, "notes": ["The gradients are for atoms at rest. Vzz is the tensor's principal value of largest size. A coupling is the size of eQVzz/h, for the isotope's tabulated quadrupole moment Q (Stone, IAEA, INDC(NDS)-0833, 2021). A site's number counts its element's sites in the structure's order.", "The remaining notes are on the crystal's structure and ground state.", "The gap in r²SCAN is typically 20 to 30% too narrow, by our tests."], "caution": "Some of these results are doubtful; see the notes after them.", "structure": {"cell": {"a": 5.345, "c": 35.929}, "sites": [["Na", "6c", 0, 0, 0.1172], ["Ba", "6c", 0, 0, 0.3984], ["Y", "3a", 0, 0, 0], ["Y", "3b", 0, 0, 0.5], ["B", "6c", 0, 0, 0.2062], ["B", "6c", 0, 0, 0.294], ["O", "18f", 0.0421, 0.4609, 0.8727], ["O", "18f", 0.0369, 0.5166, 0.3729]], "relaxed_in": "r²SCAN", "starting_structure": "a calculated one from the Materials Project"}, "values": {"sites": {"Na": {"Vzz_1e21_V_per_m2": 2.04, "asymmetry": 0.0, "isotope": "23Na", "quadrupole_coupling_size_MHz": 5.12, "highest_NQR_line_MHz": 2.56}, "Ba": {"Vzz_1e21_V_per_m2": 10.9, "asymmetry": 0.0, "isotope": "137Ba", "quadrupole_coupling_size_MHz": 62.1, "highest_NQR_line_MHz": 31.1}, "Y1": {"Vzz_1e21_V_per_m2": -5.97, "asymmetry": 0.0}, "Y2": {"Vzz_1e21_V_per_m2": -3.56, "asymmetry": 0.0}, "B1": {"Vzz_1e21_V_per_m2": 2.7, "asymmetry": 0.0, "Vzz_axis": "along c", "isotope": "11B", "quadrupole_coupling_size_MHz": 2.65, "highest_NQR_line_MHz": 1.33}, "B2": {"Vzz_1e21_V_per_m2": 2.72, "asymmetry": 0.0, "Vzz_axis": "along c", "isotope": "11B", "quadrupole_coupling_size_MHz": 2.67, "highest_NQR_line_MHz": 1.34}, "O1": {"Vzz_1e21_V_per_m2": -5.66, "asymmetry": 0.86, "isotope": "17O", "quadrupole_coupling_size_MHz": 3.5, "highest_NQR_line_MHz": 0.947}, "O2": {"Vzz_1e21_V_per_m2": -5.14, "asymmetry": 0.64, "isotope": "17O", "quadrupole_coupling_size_MHz": 3.18, "highest_NQR_line_MHz": 0.895}}}, "ground_state": {"method": "r²SCAN", "program": "dft", "energy_above_hull_meV_per_atom": 12, "magnetic_order": "none"}, "notes_on_the_results": {"notes": ["By Löwdin's projections, B1's p orbital along the axis of Vzz holds 0.55 electrons, and the two across it 0.64 each on average; B2's p orbital along the axis of Vzz holds 0.55 electrons, and the two across it 0.65 each on average. These counts move charge from anions to cations, so they compare only between sites with like neighbours, and to about 0.03 electron. In our tests an imbalance of under 0.2 electron followed the gradient poorly.", "Where the asymmetry is near 1, Vzz's sign and axis say little."]}, "run_times": {"this_property": ["r²SCAN single point with electric field gradients (22 atoms, 196 k-points): 8 s on 16 vCPUs (Intel Xeon).", "r²SCAN single point (22 atoms, 196 k-points): 10 s on 16 vCPUs (Intel Xeon).", "Together these used 4.8 vCPU-minutes."]}}